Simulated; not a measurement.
{"formula": "Y[B(OH)4](SO4)·2H2O", "space_group": "P-1", "property": "band gap", "method": {"name": "HSE06, without phonons or spin–orbit coupling, but for the values that name the coupling", "program": "dft"}, "notes": ["Coordinates of k are in the reciprocal axes of the conventional cell."], "structure": {"cell": {"a": 5.919, "b": 6.806, "c": 9.979, "alpha": 80.08, "beta": 76.42, "gamma": 88.35}, "sites": [["Y", "2i", 0.0824, 0.3206, 0.2805], ["H", "2i", 0.1838, 0.8024, 0.1169], ["H", "2i", 0.2152, 0.7347, 0.9125], ["H", "2i", 0.2386, 0.4085, 0.962], ["H", "2i", 0.2659, 0.0034, 0.0191], ["H", "2i", 0.4165, 0.7181, 0.5203], ["H", "2i", 0.428, 0.2674, 0.0135], ["H", "2i", 0.4694, 0.6192, 0.2878], ["H", "2i", 0.5012, 0.0365, 0.302], ["B", "2i", 0.4139, 0.6628, 0.7307], ["S", "2i", 0.127, 0.2018, 0.6504], ["O", "2i", 0.016, 0.34, 0.7463], ["O", "2i", 0.0189, 0.0041, 0.7095], ["O", "2i", 0.0834, 0.2724, 0.5114], ["O", "2i", 0.2054, 0.638, 0.8508], ["O", "2i", 0.2633, 0.3018, 0.0375], ["O", "2i", 0.2877, 0.8604, 0.0279], ["O", "2i", 0.3112, 0.6743, 0.6108], ["O", "2i", 0.3797, 0.1934, 0.643], ["O", "2i", 0.4246, 0.5033, 0.2549], ["O", "2i", 0.441, 0.1671, 0.2713]], "relaxed_in": "r²SCAN+rVV10", "starting_structure": "a calculated one from the Open Quantum Materials Database"}, "values": {"band_gap_eV": 7.5, "gap_type": "indirect", "valence_top_at": "zone-boundary point k = (0.5, 0, 0)", "conduction_bottom_at": "Γ", "least_direct_gap_eV": 7.66, "least_direct_gap_at": "Γ", "band_gap_with_spin_orbit_eV": 7.5}, "ground_state": {"method": "r²SCAN+rVV10", "program": "dft", "energy_above_hull_meV_per_atom": 0, "band_gap_eV": 6.13, "magnetic_order": "none"}, "notes_on_the_results": {"notes": ["Spin–orbit coupling doesn't change the gap in r²SCAN on this structure, and so is taken not to change HSE06's."], "on_the_method": {"known_error": "In our tests on 19 crystals other than halides to which it gave over 6 eV, HSE06 missed the measured gap, mostly an edge of absorption, by 0.65 eV on average, and was usually too narrow."}}, "run_times": {"this_property": ["HSE06 single point with band energies (42 atoms, 18 k-points, bands at 6 k-points): 23 s on 16 vCPUs (Intel Xeon).", "r²SCAN single point, 2 runs (42 atoms): 8 s (24 k-points) and 35 s (120 k-points) on 16 vCPUs (Intel Xeon).", "r²SCAN single point with band energies, 2 runs (42 atoms, 24 k-points): 10 s (bands at 14 k-points) and 20 s (bands at 105 k-points) on 16 vCPUs (Intel Xeon).", "r²SCAN+SOC single point with band energies (42 atoms, 24 k-points, with a search for the band edges over many further k-points): 19 s on 16 vCPUs (AMD EPYC).", "Together these used 31 vCPU-minutes.", "Of these, the runs added for a study of the band edges with spin–orbit coupling (methods run: r²SCAN, r²SCAN+SOC) used 25 vCPU-minutes.", "A calculation may also rest on runs that weren't added for it."]}}